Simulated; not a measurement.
{"formula": "La2Ti3O9", "space_group": "C2/m", "property": "large polarons", "method": {"name": "r²SCAN, by Fröhlich's model and Feynman's solution of it, from the band masses, the Born charges and the vibrations at Γ", "program": "dft", "known_error": "In our tests on six simple semiconductors and halides, the electrons' coupling lay within 20% of the value that follows from measurements in five (listed by Devreese, arXiv:cond-mat/0004497) and was half of it in CuCl (whose measured phonon we took from memory), and holes, edges of d or f bands and compounds of Pb, Bi or Po weren't tested."}, "notes": ["Masses are in electron masses, at the polar phonons' energy from each band edge, and α is the Fröhlich coupling. The model leaves out short-range forces, which can trap a carrier whatever its α.", "The remaining notes are on the crystal's structure and ground state.", "The gap in r²SCAN is typically 20 to 30% too narrow, by our tests."], "caution": "Some of these results are doubtful; see the notes after them.", "structure": {"cell": {"a": 16.408, "b": 5.463, "c": 9.528, "beta": 125}, "sites": [["La", "2a", 0, 0, 0], ["La", "2d", 0, 0.5, 0.5], ["La", "4i", 0.1683, 0, 0.5017], ["Ti", "4i", 0.0907, 0, 0.76], ["Ti", "4i", 0.2477, 0, 0.2323], ["Ti", "4i", 0.4182, 0, 0.7553], ["O", "2b", 0, 0.5, 0], ["O", "2c", 0, 0, 0.5], ["O", "4i", 0.1543, 0, 0.9972], ["O", "4i", 0.3293, 0, 0.5001], ["O", "8j", 0.0083, 0.242, 0.2669], ["O", "8j", 0.1591, 0.2511, 0.7263], ["O", "8j", 0.1665, 0.2397, 0.2588]], "relaxed_in": "r²SCAN", "starting_structure": "a calculated one from the Materials Project"}, "values": {"electron_frohlich_coupling": null, "electron_polaron_binding_meV": null, "electron_polaron_mass_m_e": null, "hole_frohlich_coupling": null, "hole_polaron_binding_meV": null, "hole_polaron_mass_m_e": null, "mean_longitudinal_polar_phonon_meV": null}, "ground_state": {"method": "r²SCAN", "program": "dft", "energy_above_hull_meV_per_atom": 31, "magnetic_order": "none"}, "notes_on_the_results": {"notes": ["A vibration at Γ is imaginary, at 82i cm⁻¹, so the crystal would distort. That vibration's kinetic energy is 97% O.", "ε∞ is 5.83. What follows is for the undistorted crystal, and leaves out any vibration that stays imaginary with the long wave's own field. By the others, 1/ε∞ − 1/ε₀, as a mean over directions, is 0.172. The longitudinal polar modes that screen most lie between 58 and 107 meV. Of all this, only ε∞ counts as a value.", "Electrons: the conductivity mass is 0.76, and α uses ⟨√m⟩² = 1.0. Summed over the polar modes, α is 2.47, and with a mean phonon of 74 meV the length √(ħ/2mω) is 7.2 Å. The polaron is bound by 188 meV, and its mass is 1.5. With the band's anisotropy, the coupling is taken to add to the polaron's mass as α = 3.28 would in a round band. By direction and band, the masses run from about 0.48 to 9.0 or more, so one mass stands for them only roughly. None of these numbers for the electrons counts as a value, since the crystal would distort.", "Holes: the conductivity mass is 1.6, and α uses ⟨√m⟩² = 2.3, over 2 bands. Summed over the polar modes, α is 3.67, and with a mean phonon of 75 meV the length √(ħ/2mω) is 4.7 Å. The polaron is bound by 289 meV, and its mass is 4.6. With the band's anisotropy, the coupling is taken to add to the polaron's mass as α = 4.37 would in a round band. The bands' mixing, which is left out, would make the polaron heavier. By direction and band, the masses run from about 0.90 to 14 or more, so one mass stands for them only roughly. So heavy a carrier, with so short a length, may really be a small polaron, which this model doesn't describe. None of these numbers for the holes counts as a value, since the crystal would distort, and since in r²SCAN another valley, or a flat stretch of the band, lies within 0.05 eV of their edge, and the model leaves that out."]}, "run_times": {"this_property": ["r²SCAN DFPT Γ-point phonons, permittivity and Born charges with their ground state (28 atoms, 45 k-points, further k-points of its own for the field's response): 7 s on one H100 GPU.", "r²SCAN single point with band energies, 4 runs (28 atoms, 36 k-points): from 13 s (bands at 45 k-points) to 27 s (bands at 105 k-points) on 16 vCPUs (AMD EPYC), summing to 81 s.", "r²SCAN single point with band energies (28 atoms, 36 k-points, bands at 1 k-point): 14 s on 4 vCPUs (AMD EPYC).", "Together these used 23 vCPU-minutes and 7 s of an H100."]}}